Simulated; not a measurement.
{"formula": "Au3SbS3", "space_group": "R3c", "property": "point defect", "of": {"defect": "As on S's site"}, "method": {"name": "r²SCAN supercell at one k-point, searched from several starting structures in PBEsol, corrected for its size, and set against HSE06's band edges", "program": "VASP 6.6.1, with our DFT code for the band edges and the permittivity, and pydefect 0.10.1 for the correction", "known_error": "Twenty-four acceptors' levels were 0.26 eV from measured ones on average, and mostly too deep; formation energies were 0.5 eV off for Schottky and Frenkel pairs, nearly all in halides, and a like calculation of neutral oxygen vacancies was 0.8 eV off."}, "notes": ["Charges from +1 to −3 were calculated, in a supercell of 56 atoms whose images lie 11.0 Å apart. There, at one mean-value k-point, away from Γ, VASP relaxed 16 defect structures with PBEsol, and then, with r²SCAN, the best at each charge that the defect held. A relaxation stops, often at its first step in the second functional, once it is predicted to gain under 4 meV more in the first or 8 meV in the second, and that gain is counted. One that runs out of steps may have up to 50 meV left. The size correction (after Kumagai and Oba) uses a static permittivity of 11.7 to 12.6 by axis.", "Only the nearest neighbours are listed, so longer bonds may be left out.", "The remaining notes are on the crystal's structure and ground state.", "The gap in r²SCAN is typically 20 to 30% too narrow, by our tests."], "caution": "The crystal's structure or ground state is in some doubt; see the notes after the results.", "structure": {"cell": {"a": 10.952, "c": 9.267}, "sites": [["Au", "18b", 0.0628, 0.281, 0], ["Sb", "6a", 0, 0, 0.3147], ["S", "18b", 0.2102, 0.4445, 0.831]], "relaxed_in": "r²SCAN", "starting_structure": "a guess, made by putting other elements into another crystal's structure, and relaxing or resizing it with learned potentials"}, "values": {"host_band_gap_eV": 2.01, "stable_charges": [1, 0, -1], "transition_levels": [{"charges": "+1/0", "above_valence_band_eV": 0.49, "below_conduction_band_eV": 1.51}, {"charges": "0/-1", "above_valence_band_eV": 0.96, "below_conduction_band_eV": 1.05}], "formation_energy_with_fermi_level_at_valence_band_top_eV": {"+1": 0.38, "0": 0.87, "-1": 1.83}, "formation_energy_with_fermi_level_in_mid_gap_eV": 0.83, "growth_for_these_energies": {"favours_the_defect": "most", "chemical_potentials_from_elements_at_0_K_eV": {"As": -0.08, "S": -0.34}, "in_equilibrium_with": ["elemental Au", "solid Au₂S from the Materials Project", "solid Au₂As₃ (structure by analogy)"]}, "unpaired_electrons": {"+1": 0, "0": 1, "-1": 0}, "capture_of_a_carrier": {"charge_before": 0, "captures": "electron", "zero_phonon_line_eV": 1.05, "relaxation_energy_eV": 0.24, "mean_phonon_energy_meV": 14, "huang_rhys_factor": 16.5, "classical_barrier_to_nonradiative_capture_eV": 0.69, "emission_peak_if_radiative_eV": 0.81, "emission_width_at_300_K_eV": 0.26}}, "ground_state": {"method": "r²SCAN", "program": "our DFT code", "energy_above_hull_meV_per_atom": 3, "magnetic_order": "none"}, "notes_on_the_results": {"notes": ["Aligned by the mean electrostatic potential, HSE06's valence-band top lies 0.34 eV below r²SCAN's, and its conduction-band bottom 0.13 eV above r²SCAN's, whose gap is 1.54 eV with the supercell's settings. These values leave out spin–orbit coupling, which narrows the ground state's gap by 0.09 eV. Unless it is said below, a deep level stays put while those edges move, so its depth changes by that edge's shift.", "At a charge of −1, it has 2 Au at 2.42 Å and 1 Sb at 2.65 Å, where S had 2 Au at 2.32 Å and 1 Sb at 2.53 Å, and lies 0.3 Å off the site. At a charge of 0, with one unpaired electron and 50% of the atoms' spin on one As and one Au, it has 3 Au at 2.39 to 2.76 Å and 1 Sb at 2.69 Å, where S had 2 Au at 2.32 Å and 1 Sb at 2.53 Å. At a charge of +1, it has 3 Au at 2.37 to 2.65 Å and 1 Sb at 2.75 Å, where S had 2 Au at 2.32 Å and 1 Sb at 2.53 Å, and lies 0.3 Å off the site.", "These energies put the crystal 3 meV per atom above its competing phases of other formulas, which is within the functional's error, so it is taken as level with them, which narrows the chemical potentials' range or fixes them.", "At a charge of 0 the defect can capture an electron from the conduction-band bottom, which frees 1.05 eV. The atoms then move, by 7.8 amu^½ Å in mass-weighted distance, and give 0.24 eV to phonons, so the emission peaks at 0.81 eV. Of that relaxation, 0.04 eV is the correction for the cell's size, mostly for the ions' polarisation beyond it. The motion and its forces are only those within the cell. By the forces that set off that motion, the phonons' mean energy is 14 meV, and so the Huang–Rhys factor is 16. That makes the band 0.14 eV wide at half its height in the cold, and 0.26 eV at 300 K. The two states' parabolas cross 0.69 eV up, which is the classical barrier to capture without light. Any error in HSE06's gap passes into these energies. Stiff modes rule the phonons' mean energy, so the Huang–Rhys factor is a lower bound. In our tests in GaN, this method's emission peaks were 0.15 to 0.9 eV too low.", "With the Fermi level less than 0.18 eV below the conduction-band bottom its energy is below zero, so it would form until it had pushed the Fermi level back.", "The remaining notes are on the crystal's structure and ground state.", "Learned potentials relaxed some other structures of this formula and put them higher, and DFT didn't calculate them, so one may still be lower."]}, "run_times": {"this_property": ["Our DFT code, r²SCAN single point (14 atoms, 54 k-points): 14 s on 4 vCPUs (Intel Xeon).", "Our DFT code, HSE06 single point with band energies (14 atoms, 54 k-points, bands at 4 k-points): 2.9 min on 16 vCPUs (Intel Xeon).", "Our DFT code, r²SCAN single point with band energies (14 atoms, 4×4×4 k-mesh, bands at 4 k-points): 12 s on 4 vCPUs (Intel Xeon).", "Our DFT code, r²SCAN DFPT Γ-point phonons, permittivity and Born charges with their ground state (14 atoms, 54 k-points, further k-points of its own for the field's response): 61 s on 16 vCPUs (AMD EPYC).", "pydefect, finite-size charge corrections, 17 runs: 2 to 3 s each on 4 vCPUs (AMD EPYC), summing to 49 s.", "Its runs, timed or not, include those on the perfect crystal, and any on an element, but not those behind its hull of competing phases."]}}